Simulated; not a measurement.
{"step": "CHOH* → CH* + OH*", "face": "C54-TiSi₂(131)", "about": "Part of a network of reactions for the thermal atomic layer deposition of TiSi2 on itself. The slab was cut from the crystal at rev-vdW-DF2's lattice (a = 4.805, b = 8.267, c = 8.541 Å), and is 7.5 Å thick, with its lowest 50% of atoms held and Si and Ti outermost. In rev-vdW-DF2 its surface energy is 10% above that of the lowest face that was tried, (111), at chemical potentials midway between those of the film's equilibria with its two neighbouring solids. In rev-vdW-DF2's tests of this slab with Cl, CO and an adatom, a finer k-mesh than the energies' moved an energy of adsorption by up to 0.01 eV (0.8%), a wider cell (where the site was the same) by 0.008 eV (0.5%), and more held layers by 0.01 eV (0.7%), where the percentages are of those energies' mean size. By rev-vdW-DF2's static energies this ending would take up more Si even at the film's Si-poor limit, so a lone fragment here binds to a face that would probably be partly covered. The film is taken to be this form of the crystal, though it may grow in another, or be amorphous.", "method": "Plane-wave PAW DFT in our DFT code. rev-vdW-DF2 made the structures and vibrations, from starts that learned potentials proposed, and r²SCAN+rVV10, optB88-vdW and RPBE are single points on those structures. optB88-vdW is close kin to rev-vdW-DF2, so their agreement shows little, and RPBE has no dispersion, so it binds large fragments too weakly. A star marks what is adsorbed. Each fragment is alone in its cell on a clean face, where a film that grows is crowded and rough. Energies are electronic, with no zero-point energy unless they say so. The slab is Ti24Si48, with its lowest 36 atoms held, in a cell of 1.11 nm² by 22.5 Å, with a dipole correction. Its k-mesh is 2×2 shifted for structures and 3×3 shifted for energies, which are extrapolated from a Gaussian smearing of 0.2 eV. Each energy had a search for lower electronic states. rev-vdW-DF2's also tested for a magnet, and the other methods have spin only where it found one. Wavenumbers are with the slab held still, so by the reduced mass the stretch of a bond to one of its atoms is too low, by up to about half where that atom is much the lighter. Reactants and products are each at their lowest found, and apart, from runs that aren't among those timed here. Atoms count as bonded within 1.22 times the sum of their covalent radii plus 0.1 Å, and hollows of different stacking aren't told apart.", "search": "The learned potential PET-MAD began 18 scans and 40 guesses with the bonds half made, and refined the lowest, which it also tried at 24 other places. Another learned potential climbed from 32 copies of the lowest tops. DFT tried 2 of the lowest paths, and a lower one may exist. Moves between sites and conformers are taken to be faster than the step. One calculator jumped between all these structures, which is the likely cause of any warning on its trajectory's energy.", "known_errors": ["Against 15 barriers of small molecules on Ru, Rh, Ir and NiAl, derived from measurements (three are those of functionals that match molecular beams, one of them RPBE), the mean absolute error was 0.41 eV (46% of the mean size) in rev-vdW-DF2, 0.50 (55%) in r²SCAN+rVV10, 0.35 (39%) in optB88-vdW and 0.16 (18%) in RPBE. On average rev-vdW-DF2 put the 7 from the gas 0.56 eV (77%) too low, the 5 splittings on the surface 0.29 eV (31%) too low and the 3 recombinations 0.28 eV (22%) too high. In rev-vdW-DF2, 29 differences between them of over 0.2 eV (0.87 on average) were 58% off, and 86% had the right sign. So rev-vdW-DF2 missed our pass mark (0.2 eV and 25%, with differences under 50% off and 85% right in sign). RPBE met it. Trends between faces are barely tested. No measured case had a halogen, a precursor or a large ligand, or was on Mo or a silicide.", "A random 162 steps were searched again on PET-MAD alone, about three times as hard and from another seed. In rev-vdW-DF2 its top was over 0.1 eV lower (about 14% of a typical barrier) in 24, and that much higher in 11. Only 10 of the lower ones were converged saddles that lead to the products, and those were at most 0.5 eV lower.", "As a test of the program alone, VASP made r²SCAN+rVV10 single points on the same structures for 1099 steps of smaller fragments without spin. Its barriers differed from our DFT code's by a mean 0.004 eV (0.6% of their mean size), and by at most 0.03."], "outcome": "The top is a saddle that was converged on DFT's forces, with a negative curvature along its mode. DFT relaxations from its two sides gave the structures before and after it. Those could stop at 0.05 eV/Å, so either may be a shelf and no true minimum.", "top_above_the_reactants_eV": {"rev-vdW-DF2": 0.2, "r²SCAN+rVV10": 0.25, "optB88-vdW": 0.16, "RPBE": 0.18, "range": "0.09 eV, 46% of their mean size (0.09 eV without RPBE)"}, "reaction_energy_eV": {"rev-vdW-DF2": -1.68, "r²SCAN+rVV10": -1.81, "optB88-vdW": -1.81, "RPBE": -1.72, "range": "0.13 eV, 7% of their mean size (0.13 eV without RPBE)", "signs": "agree"}, "rates": {"about": "By transition-state theory, at kT/h over the highest in free energy of the top and the two sides, with no tunnelling, diffusion or count of equivalent paths. Where two fragments meet, a constant is per site, and is to be multiplied by both coverages. The adsorbate's atoms vibrate harmonically on a rigid slab, with imaginary modes and those under 50 cm⁻¹ raised to that, which understates the entropy of what is loosely bound.", "°C": [200, 300, 400], "forward": {"rev-vdW-DF2_zero_point_change_to_the_top_eV": -0.06, "rev-vdW-DF2_prefactor_over_the_top_at_300_°C_per_s": "9.0e+12", "log10_rate_constant_per_s": {"rev-vdW-DF2": [11.3, 11.6, 11.9], "r²SCAN+rVV10": [10.9, 11.3, 11.6], "optB88-vdW": [11.7, 12.0, 12.2], "RPBE": [11.6, 11.9, 12.1], "range": [0.8, 0.7, 0.6], "range_without_RPBE": [0.8, 0.7, 0.6]}}, "backward": {"rev-vdW-DF2_zero_point_change_to_the_top_eV": 0.02, "rev-vdW-DF2_prefactor_over_the_top_at_300_°C_per_s": "9.9e+11", "log10_rate_constant_per_s": {"rev-vdW-DF2": [-8.3, -4.8, -2.3], "r²SCAN+rVV10": [-10.1, -6.3, -3.6], "optB88-vdW": [-9.2, -5.5, -3.0], "RPBE": [-8.4, -4.9, -2.4], "range": [1.8, 1.5, 1.3], "range_without_RPBE": [1.8, 1.5, 1.3]}}}, "in_rev-vdW-DF2": {"apart": {"CHOH*": "C to 1 Si and 2 Ti; O to 1 Ti", "CH*": "C to 2 Si and 2 Ti", "OH*": "O to 1 Ti"}, "along_the_path": {"before": {"eV_against_the_top_on_the_structures_mesh": -0.21, "parting_C1–O3_Å": 1.47, "bonded": "C to 1 Si and 2 Ti; O to 1 Ti"}, "top": {"eV_against_the_top_on_the_structures_mesh": 0.0, "parting_C1–O3_Å": 1.79, "bonded": "C to 1 Si and 2 Ti; O to 1 Ti"}, "after": {"eV_against_the_top_on_the_structures_mesh": -1.34, "parting_C1–O3_Å": 2.92, "bonded": "C to 1 Si and 2 Ti; O to 1 Ti"}}, "at_the_top": {"bonds_to_the_slab_Å": {"C1–Si(s)": [1.85], "C1–Ti(s)": [2.16, 2.44], "O3–Ti(s)": [1.96]}, "own_bonds_Å": {"C1–H2": 1.09, "O3–H4": 0.97}, "bader_charge_e": -1.4, "bader_charges_e": {"C1": -1.06, "H2": 0.08, "O3": -1.0, "H4": 0.57}, "work_function_eV": {"clean": 4.38, "with_it": 4.2}, "d_band_centre_of_the_bonded_atoms_when_clean_eV": 1.09, "largest_move_of_a_slab_atom_Å": 0.23, "wavenumbers_cm-1": "469i 137 213 379 455 484 526 627 826 1011 3064 3663", "structure_Å": "C1 0.00 0.00 1.16; H2 0.07 -0.56 2.09; O3 -0.87 1.38 1.88; H4 -0.17 1.92 2.30; Ti(s) -0.49 -1.20 -0.57; Ti(s) -1.40 1.63 0.02; Si(s) 1.36 0.57 0.05"}}, "run_times": ["a search for a fragment's poses with the learned potential PET-MAD (76 atoms): 216 s on 16 vCPUs (Intel Xeon).", "a search for a step's saddles with the learned potential PET-MAD (76 atoms): 1,040 s on 16 vCPUs (Intel Xeon).", "rev-vdW-DF2 search for a saddle and its ends in our DFT code, with the learned potential PET-MAD choosing the steps (76 atoms): 446 s on 16 vCPUs (AMD EPYC).", "rev-vdW-DF2 relaxation of a slab in our DFT code (72 atoms): 31 s on 16 vCPUs (AMD EPYC).", "rev-vdW-DF2 single point on a slab in our DFT code, with a search for lower electronic states, 3 runs (72 to 76 atoms): 17 to 489 s each on 16 vCPUs (AMD EPYC, Intel Xeon).", "r²SCAN+rVV10 single point on a slab in our DFT code, with a search for lower electronic states, 2 runs (72 to 76 atoms): 97 to 100 s each on 16 vCPUs (AMD EPYC).", "optB88-vdW single point on a slab in our DFT code, with a search for lower electronic states, 2 runs (72 to 76 atoms): 36 to 41 s each on 16 vCPUs (AMD EPYC).", "RPBE single point on a slab in our DFT code, with a search for lower electronic states, 2 runs (72 to 76 atoms): 36 to 38 s each on 16 vCPUs (Intel Xeon).", "searches for saddles and their ends with a learned potential, and not DFT (76 atoms): 17 s on one shared H100.", "rev-vdW-DF2 force constants of an adsorbate by finite differences in our DFT code (76 atoms): 261 s on 16 vCPUs (AMD EPYC)."]}